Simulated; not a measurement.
{"formula": "CdS", "space_group": "P6_3mc", "property": "point defect", "of": {"defect": "Y on Cd's site", "site": ["Cd", "2a", 0, 0, 0]}, "method": {"name": "HSE06 supercell at one k-point, with the atoms held where r²SCAN+rVV10 left them after a search in PBEsol, and corrected for its size", "program": "VASP 6.6.1, with our DFT code for the band gap and the permittivities, and pydefect 0.10.1 for the correction", "known_error": "Twenty donors' levels were 0.13 eV from measured ones on average, but the eight deeper than 0.1 eV were 0.3 off and the worst 1.2."}, "notes": ["Charges from +1 to −1 were calculated, in a supercell of 56 atoms whose images lie 11.0 Å apart. There, at one mean-value k-point, away from Γ, VASP relaxed eleven defect structures with PBEsol, and then, with r²SCAN+rVV10, the best at each charge that the defect held. A relaxation stops, often at its first step in the second functional, once it is predicted to gain under 4 meV more in the first or 8 meV in the second, and that gain is counted. One that runs out of steps may have up to 50 meV left. The size correction (after Kumagai and Oba) uses a static permittivity of 8.7 to 9.0 by axis. Of two sites it is on the one that is lowest at a charge of +1, by 0.02 eV in PBEsol. Its other charges were started only there, and on another site its levels may differ.", "Only the nearest neighbours are listed, so longer bonds may be left out.", "A shallow level's depth isn't the hybrid's own, since the model takes its mass and permittivity from the study in r²SCAN.", "The remaining notes are on the crystal's structure and ground state.", "A crystal with this formula and space group has been made, but this one began from another, predicted structure, and needn't have the same arrangement of atoms.", "The gap in r²SCAN+rVV10 is typically 20 to 30% too narrow, by our tests."], "caution": "Some of these results are doubtful; see the notes after them.", "values": {"host_band_gap_eV": 2.18, "stable_charges": [1, 0], "transition_levels": [{"charges": "+1/0", "above_valence_band_eV": 2.16, "below_conduction_band_eV": 0.03, "kind": "shallow donor"}]}, "structure": {"cell": {"a": 4.141, "c": 13.489}, "sites": [["Cd", "2a", 0, 0, 0], ["Cd", "2b", "1/3", "2/3", 0.2502], ["S", "2a", 0, 0, 0.188], ["S", "2b", "1/3", "2/3", 0.4382]], "relaxed_in": "r²SCAN+rVV10", "starting_structure": "a calculated one from the Alexandria database"}, "ground_state": {"method": "r²SCAN+rVV10", "program": "our DFT code", "energy_above_hull_meV_per_atom": 0, "magnetic_order": "none"}, "notes_on_the_results": {"notes": ["VASP then ran HSE06 on two of the defect's structures and on the perfect cell, with the atoms held. Those are the states that were stable in r²SCAN or might become so, and the hybrid hasn't tested any other charge. The valence-band top is the perfect cell's highest level, moved by r²SCAN's step from its k-point to the true top, and the gap of 2.2 eV is HSE06's by our DFT code.", "As the Fermi level rises through the gap, the defect's charge goes from +1 to 0. (+1/0) is shallow: no deeper state of its electron was found, and a hydrogen-like model with a calculated band mass of 0.16 free-electron masses binds it by roughly 0.029 eV. No negative state was found to be stable in the gap.", "Counting from the valence-band top, the study from r²SCAN+rVV10's energies, in the same gap, has (+1/0) shallow, about 0.029 eV from the conduction-band bottom by a hydrogen-like model.", "At a charge of +1, it has 4 S at 2.60 Å, where Cd had 4 S at 2.53 Å.", "In HSE06 some of the charge is in a band at a charge of 0, so that state is left out.", "At a charge of −1 the extra electrons spread widely from each of the search's usual starting structures that settled in PBEsol, whose conduction band lies too low. So four distorted starting structures were relaxed again at a k-point where that band lies 0.94 eV higher. The lowest structure that kept those electrons localised gave no such state back at the usual k-point, with its atoms held. A DX centre isn't ruled out.", "These further numbers aren't settled. A state at a charge of 0 isn't counted, since some of the charge is in a band. If it is counted, then by HSE06's own states, at +1 and 0, (+1/0) lies 0.63 eV inside the conduction band. The energy of so spread an electron depends on the cell. At its one k-point, the perfect crystal's lowest empty level lies 0.91 eV above the conduction-band bottom, and the electron gains up to 0.09 eV by exchange with itself."]}, "run_times": {"this_property": ["Our DFT code, r²SCAN single point, 2 runs (8 atoms): 5 s (72 k-points) and 13 s (243 k-points) on 4 vCPUs (AMD EPYC).", "Our DFT code, r²SCAN single point with band energies, 3 runs (8 atoms): from 8 s (72 k-points, bands at 46 k-points) to 10 s (147 k-points, bands at 4 k-points) on 4 vCPUs (AMD EPYC), summing to 27 s.", "Our DFT code, HSE06 single point (8 atoms, 72 k-points): 27 s on 16 vCPUs (AMD EPYC).", "Our DFT code, r²SCAN DFPT Γ-point phonons, permittivity and Born charges with their ground state (8 atoms, 98 k-points, 300-point k-mesh for the density and further k-points of its own for the field's response): 65 s on 16 vCPUs (AMD EPYC).", "pydefect, finite-size charge corrections, 12 runs: 2 to 3 s each on 4 vCPUs, summing to 30 s.", "Its runs, timed or not, include those on the perfect crystal, and the semilocal search for the defect's structures."]}}